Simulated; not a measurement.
{"formula": "NiIrO4", "space_group": "Cmmm", "property": "plasma frequency and Fermi velocity", "method": {"name": "r²SCAN+U (U = 2.4 eV on Ni)", "program": "The DFT code and BoltzTraP2 26.3.1", "known_error": "In our tests on 28 metals, its plasma frequencies missed the measured ones by 13% in the median and were mostly too high, most of all in the magnets Fe and FeSn, at 1.7 and 2.6 times the measured."}, "notes": ["BoltzTraP2 interpolated the bands from 1864 irreducible k-points. The sums over the Fermi surface are at 300 K, without spin–orbit coupling. The plasma frequency is Drude's, unscreened. All electrons are taken to have one mean free path λ, which isn't calculated. Correlations that make electrons heavier are left out.", "These figures depend on the U, and this method can leave a real Mott insulator metallic.", "These are the figures of the magnetic order that is given, and can change much with that order.", "The remaining notes are on the crystal's structure and ground state.", "r²SCAN+U can choose the wrong magnetic order, or give one to a crystal that really has none."], "caution": "Some of these results are doubtful; see the notes after them.", "values": {"plasma_frequency_eV": 1.15, "rms_fermi_velocity_1e5_m_per_s": 1.47, "resistivity_times_mean_free_path_1e-16_ohm_m2": 62.7, "lowest_plasma_frequency_eV": 0.8, "highest_plasma_frequency_eV": 1.42, "resistivity_times_mean_free_path_along_best_axis_1e-16_ohm_m2": 52.7, "resistivity_times_mean_free_path_along_worst_axis_1e-16_ohm_m2": 98.5}, "structure": {"cell": {"a": 6.234, "b": 6.464, "c": 3.083}, "sites": [["Ni", "2a", 0, 0, 0], ["Ir", "2c", 0.5, 0, 0.5], ["O", "4h", 0.205, 0, 0.5], ["O", "4i", 0, 0.3095, 0]], "relaxed_in": "r²SCAN+U (U = 2.4 eV on Ni)", "starting_structure": "a calculated one from the Open Quantum Materials Database"}, "ground_state": {"method": "r²SCAN+U", "program": "dft", "energy_above_hull_meV_per_atom": 0, "magnetic_order": "antiferromagnetic"}, "notes_on_the_results": {"notes": ["The plasma frequency is 1.42 eV along a, 1.14 along c and 0.80 along b, with a root mean square of 1.15. On their own k-mesh, these sums have 0.24 states per eV and atom at the Fermi level.", "The resistivity times λ is 52.7 × 10⁻¹⁶ Ω m² along a, 53.5 along c and 98.5 along b, with a harmonic mean of 62.7.", "In this method it has few carriers, whose number rests on a slight overlap of the bands, so these figures are only rough.", "The remaining notes are on the crystal's structure and ground state.", "The crystal's relaxation began in space group P2/m with 6 atoms in the primitive cell, and ended within 0.03 Å of the higher symmetry of space group Cmmm.", "The crystal comes out as a metal with its U, which suits insulators: a U favours moments, and an order of charges or orbitals that would open a gap can be missed.", "Spin–orbit coupling takes the ground state's density of states at the Fermi level from 0.26 to 0.13 per eV per atom."]}, "run_times": {"this_property": ["r²SCAN+U single point with band energies, 9 runs (12 atoms, 720 k-points, spin-polarised): from 19 s (bands at 120 k-points) to 37 s (bands at 621 k-points) on 16 vCPUs (AMD EPYC), summing to 4.1 min.", "BoltzTraP2, band interpolation and Boltzmann transport, 4 runs (12 atoms, 10 bands): from 5 s (120 irreducible k-points) to 30 s (1,864 irreducible k-points) on 4 vCPUs (Intel Xeon), summing to 49 s.", "Together these used 68 vCPU-minutes."]}}